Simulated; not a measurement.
{"formula": "TlCu2O2", "space_group": "Imma", "property": "infrared spectrum", "method": {"name": "r²SCAN, from the harmonic vibrations at Γ and the Born charges, with those charges from Berry phases, and with the electronic permittivity in HSE06", "program": "dft", "known_error": "In our tests of r²SCAN on 200 measured infrared and Raman lines of 41 crystals, half of the frequencies were within 1.6% and nine in ten within 7%, soft ones worst, but no intensity was compared with a measurement; none of those tests was on a magnet."}, "notes": ["In our tests HSE06's electronic permittivity was 5% below the measured one in MnO, and 7 to 25% below PBEsol+U's in four oxides.", "Only a few kinds of bond are examined in naming a mode's motion, so it may also stretch others.", "The magnetic order has less symmetry than the atoms, and the modes are averaged over its domains, so any splitting that it causes is left out.", "The lines are at their harmonic, transverse frequencies. Stability away from Γ wasn't calculated. Intensities are areas, averaged over directions and for a mole of the formula as it's written. A relative one has the largest as 100, and is null where symmetry forbids the line. Brackets give the direction of the field that is absorbed. Only the main shares of the kinetic energy are given.", "The values leave out spin–orbit coupling.", "The remaining notes are on the crystal's structure and ground state.", "r²SCAN can choose the wrong magnetic order, or give one to a crystal that really has none."], "caution": "The crystal's structure or ground state is in some doubt; see the notes after the results.", "structure": {"cell": {"a": 5.498, "b": 6.1, "c": 8.956}, "sites": [["Tl", "4e", 0, 0.25, 0.6059], ["Cu", "4a", 0, 0, 0], ["Cu", "4c", 0.25, 0.25, 0.25], ["O", "8h", 0, 0.0349, 0.2018]], "relaxed_in": "r²SCAN", "starting_structure": "a measured one from the Crystallography Open Database"}, "values": {"infrared_active_lines": 15, "strongest_line_cm-1": 458, "its_intensity_km_per_mol": 620, "total_intensity_km_per_mol": 1802, "highest_polar_longitudinal_frequency_cm-1": 665, "lines": [{"frequency_cm-1": 46, "symmetry": "B2g", "relative_intensity": null, "raman_active": true, "kinetic_energy": "Tl 100%"}, {"frequency_cm-1": 46, "symmetry": "B3u (∥ a)", "relative_intensity": 3, "raman_active": false, "kinetic_energy": "Cu 44%, Tl 43%"}, {"frequency_cm-1": 71, "symmetry": "B3g", "relative_intensity": null, "raman_active": true, "kinetic_energy": "Tl 99%"}, {"frequency_cm-1": 79, "symmetry": "B2u (∥ b)", "relative_intensity": 5, "raman_active": false, "kinetic_energy": "Cu 52%, Tl 38%"}, {"frequency_cm-1": 81, "symmetry": "Ag", "relative_intensity": null, "raman_active": true, "kinetic_energy": "Tl 100%"}, {"frequency_cm-1": 83, "symmetry": "B1u (∥ c)", "relative_intensity": 1, "raman_active": false, "kinetic_energy": "Cu 83%"}, {"frequency_cm-1": 95, "symmetry": "B1u (∥ c)", "relative_intensity": 5, "raman_active": false, "kinetic_energy": "Cu 65%, Tl 29%"}, {"frequency_cm-1": 104, "symmetry": "Au", "relative_intensity": null, "raman_active": false, "kinetic_energy": "Cu 99%"}, {"frequency_cm-1": 111, "symmetry": "B2u (∥ b)", "relative_intensity": 1, "raman_active": false, "kinetic_energy": "Cu 85%"}, {"frequency_cm-1": 112, "symmetry": "B3u (∥ a)", "relative_intensity": 0, "raman_active": false, "kinetic_energy": "Cu 97%"}, {"frequency_cm-1": 158, "symmetry": "B3u (∥ a)", "relative_intensity": 0, "raman_active": false, "kinetic_energy": "Cu 94%"}, {"frequency_cm-1": 187, "symmetry": "B1u (∥ c)", "relative_intensity": 2, "raman_active": false, "kinetic_energy": "Cu 91%"}, {"frequency_cm-1": 193, "symmetry": "Au", "relative_intensity": null, "raman_active": false, "kinetic_energy": "Cu 88%"}, {"frequency_cm-1": 202, "symmetry": "B2u (∥ b)", "relative_intensity": 9, "raman_active": false, "kinetic_energy": "Cu 71%, O 24%"}, {"frequency_cm-1": 275, "symmetry": "B1g", "relative_intensity": null, "raman_active": true, "kinetic_energy": "O 100%", "motion": "stretches Cu–O"}, {"frequency_cm-1": 299, "symmetry": "B1u (∥ c)", "relative_intensity": 4, "raman_active": false, "kinetic_energy": "Cu 83%, O 16%"}, {"frequency_cm-1": 306, "symmetry": "B3g", "relative_intensity": null, "raman_active": true, "kinetic_energy": "O 99%", "motion": "stretches Cu–O"}, {"frequency_cm-1": 434, "symmetry": "B2g", "relative_intensity": null, "raman_active": true, "kinetic_energy": "O 100%", "motion": "stretches Cu–O"}, {"frequency_cm-1": 438, "symmetry": "B3u (∥ a)", "relative_intensity": 73, "raman_active": false, "kinetic_energy": "O 70%, Cu 30%", "motion": "stretches Cu–O"}, {"frequency_cm-1": 458, "symmetry": "B2u (∥ b)", "relative_intensity": 100, "raman_active": false, "kinetic_energy": "O 71%, Cu 29%", "motion": "stretches Cu–O"}, {"frequency_cm-1": 463, "symmetry": "Au", "relative_intensity": null, "raman_active": false, "kinetic_energy": "O 87%", "motion": "stretches Cu–O"}, {"frequency_cm-1": 467, "symmetry": "Ag", "relative_intensity": null, "raman_active": true, "kinetic_energy": "O 100%"}, {"frequency_cm-1": 495, "symmetry": "B1u (∥ c)", "relative_intensity": 8, "raman_active": false, "kinetic_energy": "O 83%, Cu 17%", "motion": "stretches Cu–O"}, {"frequency_cm-1": 507, "symmetry": "B3g", "relative_intensity": null, "raman_active": true, "kinetic_energy": "O 100%", "motion": "stretches Cu–O"}, {"frequency_cm-1": 547, "symmetry": "Ag", "relative_intensity": null, "raman_active": true, "kinetic_energy": "O 100%", "motion": "stretches Cu–O"}, {"frequency_cm-1": 600, "symmetry": "B2u (∥ b)", "relative_intensity": 0, "raman_active": false, "kinetic_energy": "O 73%, Cu 27%", "motion": "stretches Cu–O"}, {"frequency_cm-1": 620, "symmetry": "B1u (∥ c)", "relative_intensity": 79, "raman_active": false, "kinetic_energy": "O 75%, Cu 25%", "motion": "stretches Cu–O"}]}, "ground_state": {"method": "r²SCAN", "program": "dft", "energy_above_hull_meV_per_atom": 0, "magnetic_order": "antiferromagnetic"}, "notes_on_the_results": {"notes": ["By symmetry, the optical modes are 3Ag + B1g + 2B2g + 3B3g, seen in Raman spectra alone; 6B1u + 5B2u + 4B3u, seen in infrared spectra alone; and 3Au, seen in neither.", "The Born charges, as means over directions and each element's atoms, are 2.02 for Tl, 1.00 for Cu and −2.01 for O. A line's dipole needn't follow from the mean Born charges, since their principal values run from 1.33 to 2.49 for Tl, from −0.42 to 2.64 for Cu and from −2.50 to −1.72 for O.", "The remaining notes are on the crystal's structure and ground state.", "A non-collinear magnetic order, of which none was calculated, is likely to be lower.", "Without a U, the gap in r²SCAN of a compound with moments on an open d shell can be several times too narrow."]}, "run_times": {"this_property": ["r²SCAN finite-difference Γ-point phonons with their ground state (20 atoms, 75 k-points, spin-polarised): 13 min on 16 vCPUs (Intel Xeon).", "r²SCAN single point with Berry-phase polarisation, 31 runs (20 atoms, 180 k-points, spin-polarised): 47 s to 3.0 min each on 16 vCPUs, summing to 57 min.", "HSE06 single point (20 atoms, 30 k-points, spin-polarised): 89 s on 16 vCPUs (Intel Xeon).", "HSE06 DFPT permittivity and Born charges with their ground state (20 atoms, 30 k-points, further k-points of its own for the field's response, spin-polarised): 15 min on 32 vCPUs (Intel Xeon).", "Together these used 27 vCPU-hours."]}}